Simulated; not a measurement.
{"formula": "Th2Ta6O19", "space_group": "P6_3/mcm", "property": "electric field gradients and quadrupole couplings", "method": {"name": "r²SCAN", "program": "dft", "known_error": "In our tests on 74 crystals, 83 quadrupole couplings of various elements lay typically 10% from the measured ones, and within 25% four times in five, though small ones can be far off."}, "notes": ["The gradients are for atoms at rest. Vzz is the tensor's principal value of largest size. A coupling is the size of eQVzz/h, for the isotope's tabulated quadrupole moment Q (Stone, IAEA, INDC(NDS)-0833, 2021). A site's number counts its element's sites in the structure's order.", "Spin–orbit coupling is left out, which can move the gradients at and beside Th and Ta. In our tests it moved some heavy elements' by next to nothing, and Bi's in Bi₂Se₃ by over half.", "We haven't compared a gradient at Th with measurement, so the known error doesn't cover it.", "The remaining notes are on the crystal's structure and ground state.", "In a wide-gap oxide of Ti, V, Nb, Ta, Mo or W, the gap in r²SCAN is typically 0 to 15% below the measured edge of absorption, by our tests."], "caution": "Some of these results are doubtful; see the notes after them.", "values": {"sites": {"Th": {"Vzz_1e21_V_per_m2": 28.6, "asymmetry": 0.0, "isotope": "229Th", "quadrupole_coupling_size_MHz": 2153, "highest_NQR_line_MHz": 646}, "Ta": {"Vzz_1e21_V_per_m2": 31.1, "asymmetry": 0.46, "isotope": "181Ta", "quadrupole_coupling_size_MHz": 2386, "highest_NQR_line_MHz": 500}, "O1": {"Vzz_1e21_V_per_m2": 1.94, "asymmetry": 0.23, "Vzz_axis": "along c (towards a neighbouring Ta)", "isotope": "17O", "quadrupole_coupling_size_MHz": 1.2, "highest_NQR_line_MHz": 0.357}, "O2": {"Vzz_1e21_V_per_m2": -2.54, "asymmetry": 0.0, "Vzz_axis": "along c", "isotope": "17O", "quadrupole_coupling_size_MHz": 1.57, "highest_NQR_line_MHz": 0.471}, "O3": {"Vzz_1e21_V_per_m2": 2.92, "asymmetry": 0.04, "Vzz_axis": "at right angles to c (towards a neighbouring Ta)", "isotope": "17O", "quadrupole_coupling_size_MHz": 1.81, "highest_NQR_line_MHz": 0.543}, "O4": {"Vzz_1e21_V_per_m2": -1.76, "asymmetry": 0.8, "Vzz_axis": "at right angles to c", "isotope": "17O", "quadrupole_coupling_size_MHz": 1.09, "highest_NQR_line_MHz": 0.298}}}, "structure": {"cell": {"a": 6.378, "c": 20.058}, "sites": [["Th", "4d", "1/3", "2/3", 0], ["Ta", "12k", 0.3479, 0, 0.1567], ["O", "6g", 0.4068, 0, 0.25], ["O", "8h", "1/3", "2/3", 0.1458], ["O", "12k", 0.2376, 0, 0.6572], ["O", "12k", 0.3787, 0, 0.0577]], "relaxed_in": "r²SCAN", "starting_structure": "a calculated one from the Materials Project"}, "ground_state": {"method": "r²SCAN", "program": "dft", "energy_above_hull_meV_per_atom": 33, "magnetic_order": "none"}, "notes_on_the_results": {"notes": ["By Löwdin's projections, O1's p orbital along the axis of Vzz holds 1.59 electrons, and the two across it 1.66 each on average; O2's p orbital along the axis of Vzz holds 1.71 electrons, and the two across it 1.65 each on average; O3's p orbital along the axis of Vzz holds 1.59 electrons, and the two across it 1.68 each on average. These counts move charge from anions to cations, so they compare only between sites with like neighbours, and to about 0.03 electron. In our tests an imbalance of under 0.2 electron followed the gradient poorly.", "Where the asymmetry is near 1, Vzz's sign and axis say little."]}, "run_times": {"this_property": ["r²SCAN single point with electric field gradients (54 atoms, 72 k-points): 27 s on 16 vCPUs (AMD EPYC).", "r²SCAN single point (54 atoms, 72 k-points): 37 s on 16 vCPUs (AMD EPYC).", "Together these used 17 vCPU-minutes."]}}